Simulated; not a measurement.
{"formula": "BaInGa", "space_group": "C2/m", "property": "surface energy and work function", "of": {"face": "(2 0 -1)", "termination": "Ba, with Ga at 0.13 Å beneath it as cut"}, "method": {"name": "r²SCAN on a slab", "program": "dft", "known_error": "In our r²SCAN tests, work functions were 0.2 eV too low on average and up to 0.7 (37 faces of 16 crystals), and five elements' mean surface energies within 21% of measurement; compounds' are untested."}, "notes": ["The surface stress is rough: in our test on one face of a metal, it went from 0.8 to 1.9 N/m with the mesh and the thickness.", "The cut breaks 13.3 Ba–Ga (3.76 Å), 6.7 Ba–Ba (4.09 Å), 6.7 Ba–In (3.56 Å) and 3.3 Ga–Ga (2.71 Å) bonds per nm², for the two new faces together.", "The slab is bare and stoichiometric. A learned potential (PET-OMat) chose its cut and starting positions, from which r²SCAN relaxed it. A reconstruction may have been missed, and no other thickness was tried."], "structure": {"cell": {"a": 11.696, "b": 5.072, "c": 8.232, "beta": 134.1}, "sites": [["Ba", "4i", 0.2497, 0, 0.3045], ["In", "4i", 0.0785, 0, 0.7462], ["Ga", "4i", 0.4325, 0, 0.0827]], "relaxed_in": "r²SCAN", "starting_structure": "a calculated one from the Materials Project", "slab": {"atoms": 18, "thickness_A": 17.5, "surface_cell": {"a": 5.07, "b": 6.43, "gamma": 113.2}}}, "values": {"surface_energy_J_per_m2": 0.49, "work_function_eV": 2.51, "tensile_surface_stress_averaged_over_directions_N_per_m": 1.3, "outer_atoms_move_out_from_slab_middle_A": {"Ba": 0.17}}, "ground_state": {"method": "r²SCAN", "program": "dft", "energy_above_hull_meV_per_atom": 34, "magnetic_order": "none"}, "run_times": {"this_property": ["The learned potential PET-OMat, first guess at the structure, which DFT may not use (6 atoms): 8 s on 4 vCPUs (AMD EPYC).", "The learned potential PET-OMat, screening and relaxations of candidate slabs, 3 runs (at most 112 atoms): from 21 s (1 face) to 2.3 min (14 faces) on 16 vCPUs, summing to 3.6 min.", "r²SCAN relaxation in a fixed cell, 3 runs (cell with vacuum): from 34 s (18 atoms, 64 k-points, 4 steps) to 42 s (18 atoms, 64 k-points, 5 steps) on 16 vCPUs (Intel Xeon), summing to 1.9 min.", "r²SCAN single point, 6 runs: from 23 s (6 atoms, 11×11×11 k-mesh) to 72 s (30 atoms, 49 k-points, cell with vacuum) on 16 vCPUs (Intel Xeon), summing to 4.7 min.", "Together these used 2.7 vCPU-hours.", "These runs were for 3 cuts of its faces together."]}}